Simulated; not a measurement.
{"formula": "La2AlGe2", "space_group": "C2/c", "property": "a calculation that gave no result", "of": {"calculation": "magnetocrystalline anisotropy", "settings": {"functional": "r2SCAN", "self-consistent": false}}, "method": {"name": "magnetocrystalline anisotropy, for the crystal as relaxed in r²SCAN", "program": "dft"}, "caution": "The crystal's structure or ground state is in some doubt; see the notes after the results.", "structure": {"cell": {"a": 10.604, "b": 5.965, "c": 8.025, "beta": 104.54}, "sites": [["La", "8f", 0.1468, 0.1268, 0.1472], ["Al", "4e", 0, 0.6448, 0.25], ["Ge", "8f", 0.1329, 0.3733, 0.4975]], "relaxed_in": "r²SCAN", "starting_structure": "a calculated one, made by putting other elements into a structure from the Materials Project or the Crystallography Open Database and relaxing it with the learned potential PET-OMat"}, "ground_state": {"method": "r²SCAN", "program": "dft", "energy_above_hull_meV_per_atom": 58, "magnetic_order": "ferromagnetic"}, "notes_on_the_results": {"notes": ["The anisotropy is not settled, since the spins' response to spin–orbit coupling could not be solved.", "The remaining notes are on the crystal's structure and ground state.", "Learned potentials relaxed some other structures of this formula and put them higher, and DFT didn't calculate them, so one may still be lower.", "DFT often gives a metal weak moments that the real one lacks, so this one's may not be real."]}, "run_times": {"this_calculation": ["r²SCAN single point with force-theorem magnetic anisotropy, stopped by an error (10 atoms, 192 k-points, spin-polarised): 55 s on 16 vCPUs (AMD EPYC)."]}}